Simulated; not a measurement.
{"formula": "C14H18Ag2I4N2", "space_group": "P-1", "property": "refractive index and optical absorption", "method": {"name": "r²SCAN+rVV10 by independent particles, moved to HSE06's gap, without excitons, local fields, phonons or spin–orbit coupling", "program": "dft", "known_error": "In our tests on 54 crystals with direct gaps over 1.2 eV, it missed the refractive index measured below the gap by 3% on average, while Abbe numbers were about a quarter too high, and absorption near the edge was often only half the measured."}, "notes": ["Local fields would lower the index and the absorption most for light polarised perpendicular to its chains. If p, d or f levels of I form a band edge, spin–orbit coupling mixes them, which can brighten a weak or forbidden transition, though not one that parity forbids, and can shrink the spread between polarisations.", "The onsets share the error of HSE06's gap. In our tests on 80 compounds of Cu or Ag, HSE06 missed the measured gap by 0.35 eV on average, and was usually too narrow.", "Coordinates of k are in the reciprocal axes of the conventional cell.", "The remaining notes are on the crystal's structure and ground state.", "r²SCAN+rVV10 puts Cu's and Ag's filled d levels too high, so such a compound's gap is typically 0.6 to 1.1 eV too narrow, and can close.", "With spin–orbit coupling a gap in r²SCAN+rVV10 is usually too narrow, so it needn't be nearer the real one than the gap without."], "caution": "Some of these results are doubtful; see the notes after them.", "structure": {"cell": {"a": 7.229, "b": 8.255, "c": 9.219, "alpha": 90.7, "beta": 92.15, "gamma": 107.62}, "sites": [["Ag", "2i", 0.2429, 0.0056, 0.0051], ["C", "2i", 0.1106, 0.3398, 0.2548], ["C", "2i", 0.1227, 0.3616, 0.4051], ["C", "2i", 0.2257, 0.4662, 0.1705], ["C", "2i", 0.2517, 0.5061, 0.4677], ["C", "2i", 0.3534, 0.6083, 0.2378], ["C", "2i", 0.4219, 0.9231, 0.4672], ["C", "2i", 0.4933, 0.2225, 0.5478], ["N", "2i", 0.3664, 0.6248, 0.3838], ["H", "2i", 0.0136, 0.2248, 0.2041], ["H", "2i", 0.0369, 0.2661, 0.4755], ["H", "2i", 0.2198, 0.4548, 0.0532], ["H", "2i", 0.2703, 0.5313, 0.5841], ["H", "2i", 0.2991, 0.8869, 0.5387], ["H", "2i", 0.3693, 0.9531, 0.3612], ["H", "2i", 0.3667, 0.1879, 0.6151], ["H", "2i", 0.4497, 0.7101, 0.1786], ["H", "2i", 0.451, 0.2578, 0.4408], ["I", "2i", 0.0525, 0.1764, 0.8066], ["I", "2i", 0.4096, 0.7737, 0.8593]], "relaxed_in": "r²SCAN+rVV10", "starting_structure": "a measured one from the Crystallography Open Database"}, "values": {"refractive_index_at_long_wavelengths": 1.91, "electronic_permittivity": 3.66, "refractive_index_at_589_nm": 2.0, "refractive_index_at_589_nm_by_polarisation": {"at 31° from b": 1.89, "at 11° from c": 2.01, "at 51° from a": 2.09}, "birefringence_at_long_wavelengths": 0.164, "birefringence_at_589_nm": 0.198, "abbe_number": null, "onset_of_direct_absorption_at_1_per_μm_eV": 2.74, "onset_above_band_gap_eV": 0.21, "onset_of_direct_absorption_at_10_per_μm_eV": 3.57, "direct_absorption_at_589_nm_per_μm": 0, "efficiency_of_an_ideal_solar_cell_0.5_μm_thick_by_direct_absorption_percent": 7.4}, "ground_state": {"method": "r²SCAN+rVV10", "program": "dft", "energy_above_hull_meV_per_atom": 146, "magnetic_order": "none"}, "notes_on_the_results": {"notes": ["Every transition is moved up by 0.79 eV, which makes the least direct gap 2.71 eV, as in HSE06. The band gap in HSE06 is 2.53 eV, and without phonons nothing is absorbed between the two.", "The transition across r²SCAN+rVV10's least direct gap, at a point near k = (0.25, −0.07, 0.37), is weak: its Kane energy 2|p|²/m is 0.01 eV, as a mean over polarisations. The first transition at that point whose mean Kane energy is 1 eV or more lies 2.19 eV higher.", "Some polarisation reaches 1 per μm at 2.72 eV, and at 2.81 eV all of them do, a spread of 0.09 eV. The first polarisation lies along a and the last at 43° from c, 87° apart.", "Up to 10 eV, the mean ε₂, smoothed, has 5 peaks, of which the lowest in energy and the most prominent are 0.94 at 3.5 eV, 3.2 at 5.3 eV, 4.6 at 7.3 eV and 4.6 at 8.0 eV.", "The mean index rises by 0.0985 from 656 to 486 nm, for an Abbe number of 10.1, which doesn't count, since the crystal absorbs at or near those wavelengths.", "The mean indices, the absorption, its onsets and the efficiency are from n and k averaged over the three principal polarisations, whose permittivities are the eigenvalues of the complex tensor. The electronic permittivity is the mean of those eigenvalues in the static limit, and so needn't be the mean index squared.", "Sunlight (AM1.5G) offers 5.8 mA/cm² above the band gap of 2.53 eV, of which a film 500 nm thick on a mirror, with no reflection at its front, absorbs 3.6 by direct transitions. With only the radiative loss of a perfect absorber with that gap, a film's efficiency would be 7.4%.", "Spin–orbit coupling, which is left out, narrows the least direct gap by 0.20 eV, and may move the onsets by as much."]}, "run_times": {"this_property": ["HSE06 single point with band energies (40 atoms, 24 k-points, bands at 5 k-points): 43 s on 32 vCPUs (AMD EPYC).", "r²SCAN+rVV10 single point with independent-particle optics, 2 runs (40 atoms, 36 k-points): 34 s (1 k-point for the optics, 56 empty bands) and 5.6 min (115 empty bands) on 16 vCPUs (AMD EPYC).", "Together these used 2.0 vCPU-hours."]}}